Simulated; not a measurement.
{"property": "capture of carriers at a defect's level", "host": "zinc-blende GaAs", "formula": "GaAs", "space_group": "F-43m", "defect": "N on a site of As next to S on a site of As", "symbol": "N_As–S_As", "level": "(0/-1)", "series": ["Capture at the levels of N_As–S_As in zinc-blende GaAs", "Capture at the (0/-1) level of N_As in zinc-blende GaAs, alone and with a neighbouring defect", "Capture at the (0/-1) level of S_As in zinc-blende GaAs, alone and with a neighbouring defect"], "method": "Every value is calculated by DFT, and not measured, in our plane-wave PAW DFT code. Each is under its method's name: the screened hybrid HSE06; DD-r²SCAN, which is r²SCAN with a share of 1/ε∞ = 0.086 of unscreened exact exchange; the middle-range hybrid HISS; or plain r²SCAN, whose gap is too narrow. The cell has 216 sites, on r²SCAN's lattice, with one mean-value k-point and smooth cutoffs centred on 480 eV (HSE06 and HISS) and 510 eV (DD-r²SCAN and r²SCAN). The defect's runs and the band edges take large frozen cores for As. Each charge's start came from a search of many sites, shapes and spins in r²SCAN and HSE06, on an earlier build. HSE06 relaxed those starts. To find two states that a downhill path joins, one charge's structure is then given the other charge and relaxed. Each method relaxed both states at those spins, and followed each along the line through the minima, with closed shells kept unpolarised. Lower electronic states were searched for at both minima's structures, and not at the other points. The points take a looser SCF tolerance than the default, which moved a test's energy by under 0.2 meV. Where the carrier leaves its orbital on the defect, the difference of the two curves is extended as a straight line. Levels have Kumagai and Oba's correction (Phys. Rev. B 89, 195205), and count from that method's own band edges. The ions beyond the cell are added, as a second vibration that a point charge displaces, to the relaxation energies, Huang–Rhys factors, light, barriers and cross-sections. Cross-sections follow Alkauskas, Yan and Van de Walle (Phys. Rev. B 90, 075202), on each method's anharmonic curves. All take HSE06's electron–phonon coupling with the bands within 26 meV of the edge, uncorrected for the cell's charge, and a point charge's Sommerfeld factor at HSE06's harmonic mean mass. That analysis is by our own code. There is no spin–orbit coupling, dispersion term, vibrational entropy or narrowing of the gap by vibrations.", "lab_check": {"result": "This kind missed most of the marks that were set before it was compared with measurements. Only its levels passed. The figures are HSE06's, mostly for Si, Ge and GaN, and no gate oxide or silicon nitride was checked.", "levels": "Passed in HSE06 and DD-r²SCAN, and missed in the other two. 55 of 57 were found, and missed by 0.13 eV on average (10% of the gap), and by up to 0.67. DD-r²SCAN's missed by 0.13, HISS's by 0.18 and r²SCAN's by 0.28. Differences within a host missed by 0.14 eV, which is 90% of their mean size, though those over 0.2 eV had the right sign in 93% of pairs. The only three in oxides (Ga₂O₃ and ZnO) were all about 0.4 eV too shallow (34 to 71% of their depth). HSE06's gaps of GaN and AlN are 8% too narrow, and the other hybrids' 5 to 16% too wide. Oxides' gaps may be further off.", "relaxation_energies": "Missed. 20 were too large by 0.17 eV on average (53% of the measured mean), as an offset and not a factor, and the other hybrids' were larger still. In GaN about 0.07 eV of that comes from how the measured ones are defined. Changes within a host were good to 28%, and those over 0.1 eV had the right sign in 96% of pairs. Ten phonon energies were 37% too low, largely as they leave out the ions beyond the cell.", "light": "Missed. All 16 energies were too low, by 0.45 eV on average (17%; DD-r²SCAN's missed by 12% and HISS's by 11%) and by up to 1.3 in ZnO, though changes over 0.2 eV within a host all had the right sign. Ten widths in GaN were within 11% on average, but their order was unreliable.", "cross_sections": "Missed badly. 30 of 44 got a value. The 16 that release under three times their relaxation energy were off by a median factor of 10, and by up to 10⁵. The other 14 were off by a median factor of about 6,000, and by up to 10¹⁰ or more, nearly all too low, as were all 7 at attractive centres.", "barriers": "Missed. The cross-sections' own had a value for only 11, which missed by 0.02 eV on average, or as much as their size. Of the 16 classical barriers on the curves, 8 were under 0.1 eV, and the rest were 0.12 to 2.3 eV. So a high barrier or a small cross-section here doesn't show that the real capture is slow."}, "known_error": "A random sample, of 69 levels of 25 defects, was repeated in HSE06 in a cell about twice as large, at one k-point. In gaps over 2 eV the levels moved by 0.3% of the gap on average, the relaxation energies by 1.5% of their mean and the barriers by 5% of theirs. In narrower gaps those were 1.3%, 7% and 27%, the last mostly in a few cases. Cross-sections typically moved under twofold, but at worst by over 10⁵ (in Ge). By the later, fuller set of those repeats, about one in nine distances between the minima, and one in seven Huang–Rhys factors, moved by 10% or more. Searching 26 crossings in all coordinates changed their barriers by about 20% of their mean, and lowered 5 by over 0.1 eV. In a small cell, VASP's HSE06 repeated 172 sums of the two relaxation energies to 0.3% of their mean in the wider gaps, and to 0.5% in the narrower. In one more it ended in another electronic state, and was 55% higher. A barrier that rests on an extended curve is rough. Searching 61 defects again, with three times the random moves, found a lower state at 7 of their 183 stable charges (4%).", "definitions": "Q is the mass-weighted distance along the straight line from the higher charge's minimum (x = 0) to the lower's (x = 1). A charge's relaxation energy is its energy at the other's structure above its own minimum. Its phonon energy is from the cell's curvature along Q about that minimum, and its Huang–Rhys factor counts the phonons in its relaxation. A barrier on the curves is the least classical energy at which the two states meet, with the carrier at its band's edge. Tunnelling or a crossing off the line can make a real activation energy far lower, and a repulsive centre's field adds to it. Marcus's is (released − λ)²/4λ, for the mean relaxation energy λ, where the two are within twofold. A capture is inverted if it releases more than the final charge's relaxation energy. Light's energies are vertical ones, between the level and that band's edge. They're given where they lie in the gap and both charges keep the carrier on the defect, and don't show that it glows. A width is at half height, for a Gaussian. It takes one vibration along the line for all those in the cell, and so is narrower than they would give wherever soft and stiff ones both take part. A cross-section is for direct capture by many phonons alone, into one final structure, and is the coefficient over √(3kT/m), with the density-of-states mass. It leaves out capture through excited or hydrogen-like states, other vibrations, Auger capture and light, so a real one can be far larger. The carrier is taken to be in its band, though many oxides trap holes by themselves. A host's atom between the sites, with an empty site beside it, has sometimes just swung aside by about 1 Å, with its bonds whole. A small v is a vacancy.", "notes_with_values_in_HSE06_unless_they_name_another_method": ["Some of these results are doubtful; see the notes after them."], "band_gap_eV": {"HSE06": 1.35, "DD-r²SCAN": 1.35, "HISS": 1.72, "r²SCAN": 0.96}, "level_above_valence_band_eV": {"HSE06": 1.16, "DD-r²SCAN": 1.1, "HISS": 1.2, "r²SCAN": 0.94}, "distance_between_the_minima_u½Å": {"HSE06": 12.45, "DD-r²SCAN": 12.46, "HISS": 12.49, "r²SCAN": 12.17}, "longest_move_of_an_atom_Å": {"HSE06": 0.96, "DD-r²SCAN": 0.97, "HISS": 0.96, "r²SCAN": 0.97}, "part_of_each_relaxation_energy_from_ions_beyond_the_cell_eV": 0.01, "states": [{"charge": 0, "net_spin_μB": 1, "structure_in_HSE06": "One N lies on a 4-fold site of As, with 4 Ga at 2.02 to 2.09 Å. One S lies on a 4-fold site of As, with 4 Ga at 2.40 to 2.79 Å. Those two atoms are 4.31 Å apart.", "relaxation_energy_eV": {"HSE06": 0.82, "DD-r²SCAN": 0.74, "HISS": 0.78, "r²SCAN": 0.74}, "phonon_energy_meV": {"HSE06": 22, "DD-r²SCAN": 22, "HISS": 23, "r²SCAN": 19}, "Huang_Rhys_factor": {"HSE06": 37.0, "DD-r²SCAN": 34.0, "HISS": 33.0, "r²SCAN": 38.0}}, {"charge": -1, "net_spin_μB": 0, "structure_in_HSE06": "One Ga lies between the sites, with 1 N at 1.89 Å, 3 Ga at 2.49 to 3.20 Å and 2 As at 2.63 Å. One N lies 0.78 Å from a 4-fold site of As, with 3 Ga at 1.88 to 1.89 Å. One S lies on a 4-fold site of As, with 3 Ga at 2.36 to 2.37 Å. A 4-fold site of Ga is empty, 1.37 Å from the Ga, 2.51 Å from the N and 2.57 Å from the S.", "relaxation_is_a_rough_one_from_an_extended_curve_in": "r²SCAN", "relaxation_energy_eV": {"HSE06": 0.51, "DD-r²SCAN": 0.55, "HISS": 0.76, "r²SCAN": 1.0}, "phonon_energy_meV": {"HSE06": 20, "DD-r²SCAN": 20, "HISS": 21, "r²SCAN": 19}, "Huang_Rhys_factor": {"HSE06": 25.0, "DD-r²SCAN": 27.0, "HISS": 36.0, "r²SCAN": 53.0}}], "electron_capture": {"reaction": "N_As–S_As(0) + e⁻ → N_As–S_As(-1)", "centre": "neutral", "energy_released_eV": {"HSE06": 0.19, "DD-r²SCAN": 0.25, "HISS": 0.52, "r²SCAN": 0.02}, "barrier_on_the_curves_eV": {"HSE06": 0.53, "DD-r²SCAN": 0.48, "HISS": 0.47, "r²SCAN": 0.48}, "Marcus's_barrier_eV": {"HSE06": 0.09, "DD-r²SCAN": 0.06, "HISS": 0.02, "r²SCAN": 0.21}, "absorbed_light_that_frees_the_carrier_eV": {"HSE06": 1.0, "DD-r²SCAN": 0.99, "HISS": 1.29, "r²SCAN": 0.76}, "direct_multiphonon_cross_section_at_300_K_cm²": {"HSE06": 3.1e-22, "DD-r²SCAN": 2.2e-21, "HISS": 5e-21, "r²SCAN": 1.3e-21}, "its_range_among_the_hybrids_in_decades": 1.2, "in_HSE06": {"coupling_eV_per_u½Å": 0.042, "coupling_taken_at": "N_As–S_As(-1)", "Sommerfeld_factor_at_300_K": 1.0, "coefficient_at_300_K_cm³_per_s": 1.5e-14, "cross_section_cm²": {"150 K": "under 1e-24", "450 K": 1.9e-19}, "its_activation_energy_near_300_K_eV": 0.5}}, "hole_capture": {"reaction": "N_As–S_As(-1) + h⁺ → N_As–S_As(0)", "centre": "attractive", "energy_released_eV": {"HSE06": 1.16, "DD-r²SCAN": 1.1, "HISS": 1.2, "r²SCAN": 0.94}, "barrier_rests_on_an_extended_curve_in": "DD-r²SCAN and r²SCAN", "barrier_on_the_curves_eV": {"HSE06": 0.25, "DD-r²SCAN": 0.31, "HISS": 0.45, "r²SCAN": 0.07}, "Marcus's_barrier_eV": {"HSE06": 0.09, "DD-r²SCAN": 0.08, "HISS": 0.06, "r²SCAN": 0.0}, "emitted_light_eV": {"HSE06": 0.35, "DD-r²SCAN": 0.36, "HISS": 0.43, "r²SCAN": 0.2}, "its_width_at_0_K_eV": {"HSE06": 0.15, "DD-r²SCAN": 0.14, "HISS": 0.16, "r²SCAN": 0.14}, "doubts_on_the_cross_section": "In HSE06, DD-r²SCAN, HISS and r²SCAN the curves cross close to the minimum at which the coupling was taken, where a coupling that is linear in the move vanishes, so the cross-section may be off tenfold or more, mostly by being too small. An attractive centre often captures much faster through its hydrogen-like states.", "direct_multiphonon_cross_section_at_300_K_cm²": {"HSE06": 1.8e-16, "DD-r²SCAN": 6.7e-17, "HISS": 6.4e-18, "r²SCAN": 8.9e-15}, "its_range_among_the_hybrids_in_decades": 1.4, "in_HSE06": {"coupling_eV_per_u½Å": 0.036, "coupling_taken_at": "N_As–S_As(-1)", "Sommerfeld_factor_at_300_K": 4.5, "coefficient_at_300_K_cm³_per_s": 2.7e-09, "cross_section_cm²": {"150 K": 2.5e-17, "450 K": 6.3e-16}, "its_activation_energy_near_300_K_eV": 0.08}}, "agreement_between_methods": {"the_level_lies": {"in the gap's upper half": "HSE06, DD-r²SCAN, HISS and r²SCAN"}, "the_lower_barrier_on_the_curves_is": {"the hole's": "HSE06, DD-r²SCAN and r²SCAN", "neither, within 0.05 eV or both too high": "HISS"}, "the_electron's_capture_is": {"not inverted": "HSE06, DD-r²SCAN, HISS and r²SCAN"}, "the_hole's_capture_is": {"inverted": "HSE06, DD-r²SCAN, HISS and r²SCAN"}, "range_of_λ_among_the_hybrids_as_percent_of_its_mean": 18}, "atoms_in_HSE06": {"orbital_that_takes_the_carrier": "By Löwdin's projections at x = 0.5 and one k-point, which can make like atoms differ, it has 19% on Ga1 (mostly p), 13% on N1 (mostly p) and 9% on Ga4 (mostly p), and 17% on the half of the atoms that is furthest from the defect.", "bonds_and_near_distances_that_change_most_Å_from_0_to_-1": ["Ga1–N1 2.024 → 3.273", "Ga4–S1 2.788 → 3.721", "Ga1–Ga4 3.376 → 2.487", "Ga4–N1 2.089 → 1.893", "Ga3–N1 2.033 → 1.881", "Ga2–N1 2.033 → 1.881"], "columns": "atom | place at x = 0, in Å from the defect's middle | move to x = 1, in Å | moments at x = 0 and 1, in μB | Bader charges likewise", "nearest_atoms": ["N1 | -1.52 1.52 0.00 | 0.48 -0.48 -0.55 | 0.11 0.00 | -1.54 -1.59", "S1 | 1.52 -1.52 0.00 | -0.02 0.02 -0.03 | 0.07 0.00 | -0.99 -0.95", "Ga1 | -2.67 2.67 1.22 | -0.01 0.01 0.55 | 0.03 0.00 | 1.03 0.58", "Ga2 | -0.25 2.63 -1.14 | 0.12 -0.15 -0.21 | 0.03 0.00 | 1.03 1.12", "Ga3 | -2.63 0.25 -1.14 | 0.15 -0.12 -0.21 | 0.03 0.00 | 1.03 1.12", "Ga4 | -0.28 0.28 1.12 | -0.66 0.66 0.22 | 0.25 0.00 | 0.88 0.87", "Ga5 | 2.89 -2.89 1.43 | -0.04 0.04 -0.07 | 0.02 0.00 | 0.92 0.94", "Ga6 | 2.85 -0.06 -1.37 | 0.00 -0.04 -0.01 | 0.01 0.00 | 0.91 0.94", "Ga7 | 0.06 -2.85 -1.37 | 0.04 0.00 -0.01 | 0.01 0.00 | 0.92 0.93", "As1 | -1.41 4.16 2.80 | 0.01 0.18 0.21 | 0.00 0.00 | -0.82 -0.83", "As2 | -4.16 1.41 2.80 | -0.18 -0.01 0.21 | 0.00 0.00 | -0.82 -0.83"]}, "curves_in_HSE06": {"columns": "x | Q in u½Å | the cell's energy in eV above its own minimum, of N_As–S_As(0) | of N_As–S_As(-1). Brackets mark a point that the curve leaves out, as one charge's electrons are changing their state there or before it, and a dash one that wasn't obtained.", "points": ["-0.40 | -4.99 | 2.675 | (2.912)", "-0.32 | -3.98 | 1.460 | (1.756)", "-0.23 | -2.85 | 0.637 | (1.003)", "-0.15 | -1.88 | 0.246 | (0.668)", "0.00 | 0.00 | 0.000 | (0.494)", "0.12 | 1.56 | 0.110 | (0.609)", "0.25 | 3.11 | 0.314 | (0.787)", "0.38 | 4.67 | 0.450 | (0.891)", "0.50 | 6.23 | 0.512 | 0.846", "0.62 | 7.78 | 0.531 | 0.650", "0.75 | 9.34 | 0.543 | 0.367", "0.88 | 10.90 | 0.608 | 0.109", "1.00 | 12.45 | 0.803 | 0.000", "1.15 | 14.28 | 1.270 | 0.186", "1.26 | 15.70 | (1.769) | 0.610", "1.39 | 17.31 | – | 1.400", "1.53 | 19.03 | – | 2.600"]}, "host_crystal": {"primitive_cell_Å": ["2.8340 -2.8341 0.0000", "-2.8340 0.0000 -2.8340", "2.8340 2.8341 0.0000"], "supercell_matrix": [[3, 6, 3], [3, 0, 3], [3, 0, -3]], "nearest_image_Å": 17, "means_over_directions_in_r²SCAN": {"optical_permittivity": 11.67, "static_permittivity": 13.6, "mean_longitudinal_optical_phonon_meV": 36}, "masses_of_one_band_and_valley_in_HSE06": {"electron": {"density_of_states": 0.061, "harmonic_mean": 0.061}, "hole": {"density_of_states": 0.58, "harmonic_mean": 0.13}}}, "notes_on_the_results": {"notes_with_values_in_HSE06_unless_they_name_another_method": ["This N_As–S_As(0) lies 0.04 eV above the lowest that was found at that charge, though at one k-point that may only reflect how it's turned. The level between the two charges' lowest states is at 1.21 eV from the valence band's edge.", "N_As–S_As(0) is never the lowest charge (a negative U), by at least 0.07 eV: +1 and -1 are equal at 1.28 eV from the valence band's edge.", "In HSE06, DD-r²SCAN and HISS the carrier changes its orbital on the defect between the minima. The curves keep to one orbital, so barriers beyond that change are less sure.", "In HSE06, HISS and r²SCAN an atom moves by over 0.6 Å, so one straight vibration describes the change only roughly.", "In DD-r²SCAN a curve has a hump between the minima, so the straight line is a poor path, and its barriers, phonon energies and cross-sections may be far off.", "In this host bonds that should be equal can come out slightly unequal. "]}, "run_times": ["HSE06 relaxation and search for lower electronic states in our DFT code, 3 runs (216 atoms): 43 to 112 s each on one H100.", "HSE06 in our DFT code: both charges' relaxations, the points of both curves, and the searches for lower electronic states (216 atoms): 588 s on one H100.", "HSE06 relaxation of the perfect supercell, and band edges in the primitive cell, in our DFT code (216 atoms): 14 s on one H200.", "HSE06 electron–phonon couplings with the band edges in our DFT code (216 atoms): 208 s on one H100.", "DD-r²SCAN in our DFT code: both charges' relaxations, the points of both curves, and the searches for lower electronic states (216 atoms): 699 s on one H100.", "DD-r²SCAN relaxation of the perfect supercell, and band edges in the primitive cell, in our DFT code (216 atoms): 17 s on one H100.", "HISS in our DFT code: both charges' relaxations, the points of both curves, and the searches for lower electronic states (216 atoms): 742 s on one H100.", "HISS relaxation of the perfect supercell, and band edges in the primitive cell, in our DFT code (216 atoms): 37 s on one H100.", "r²SCAN in our DFT code: both charges' relaxations, the points of both curves, and the searches for lower electronic states (216 atoms): 3,993 s on 32 vCPUs (Intel Xeon 6975P-C).", "r²SCAN relaxation of the perfect supercell, and band edges in the primitive cell, in our DFT code (216 atoms): 69 s on 32 vCPUs (AMD EPYC 9755)."]}